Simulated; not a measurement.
{"formula": "AgCo2F6", "space_group": "P-1", "property": "refractive index and optical absorption", "method": {"name": "r²SCAN+U by independent particles, moved to HSE06's gap, without excitons, local fields, phonons or spin–orbit coupling", "program": "dft", "known_error": "We have no test on magnets, and in our tests on 54 other crystals with direct gaps over 1.2 eV, it missed the refractive index measured below the gap by 3% on average."}, "notes": ["HSE06 can hold up moments and open a false gap in a compound that is really a metal, as many with one d electron or a mixed valence are.", "The onsets share the error of HSE06's gap. In our tests on 44 magnetic insulators of 3d metals, HSE06 missed the measured gap, mostly an edge of absorption, by 0.7 eV on average, and was usually too wide.", "The remaining notes are on the crystal's structure and ground state.", "r²SCAN+U can choose the wrong magnetic order, or give one to a crystal that really has none."], "caution": "Some of these results are doubtful; see the notes after them.", "structure": {"cell": {"a": 4.713, "b": 5.225, "c": 5.282, "alpha": 117.65, "beta": 92.86, "gamma": 90.95}, "sites": [["Ag", "1a", 0, 0, 0], ["Co", "2i", 0.4985, 0.6647, 0.3298], ["F", "2i", 0.2708, 0.9916, 0.3416], ["F", "2i", 0.275, 0.3387, 0.9862], ["F", "2i", 0.2795, 0.6357, 0.6308]], "relaxed_in": "r²SCAN+U (U = 2.3 eV on Co)", "starting_structure": "a calculated one from the Alexandria database"}, "values": {"refractive_index_at_long_wavelengths": 2.67, "electronic_permittivity": 7.13, "refractive_index_at_589_nm": 1.54, "refractive_index_at_589_nm_by_polarisation": {"at 42° from c": 0.76, "at 60° from b": 1.3, "at 43° from b": 2.39}, "birefringence_at_long_wavelengths": 1.758, "birefringence_at_589_nm": 1.633, "abbe_number": null, "onset_of_direct_absorption_at_1_per_μm_eV": 0.84, "onset_above_band_gap_eV": 0.07, "onset_of_direct_absorption_at_10_per_μm_eV": 0.85, "direct_absorption_at_589_nm_per_μm": 19, "efficiency_of_an_ideal_solar_cell_0.5_μm_thick_by_direct_absorption_percent": 23.6}, "ground_state": {"method": "r²SCAN+U", "program": "dft", "energy_above_hull_meV_per_atom": 38, "magnetic_order": "antiferromagnetic"}, "notes_on_the_results": {"notes": ["Every transition is moved up by 0.55 eV, which makes the least direct gap 0.84 eV, as in HSE06. The band gap in HSE06 is 0.77 eV, and without phonons nothing is absorbed between the two.", "The transition across r²SCAN+U's least direct gap is weak: its Kane energy 2|p|²/m is 0.05 eV, as a mean over polarisations. No transition at that point up to 3.0 eV higher has a mean Kane energy of 1 eV. But absorption is strong just above that gap, so the transition across the least direct gap doesn't describe the edge.", "The polarisations' onsets lie close together: their spread, from where one reaches 1 per μm to where all do, is 0.04 eV.", "Up to 8 eV, the mean ε₂, smoothed by 0.1 eV, has peaks of 17 at 1.0 eV, 2.5 at 2.1 eV, 0.74 at 3.1 eV and 0.72 at 4.9 eV.", "Light of 589 nm lies above the direct gap, so the index there is the real part of a complex one, which we haven't tested and which can change fast with the wavelength. The mean index doesn't rise from 656 nm to 486, where it is 1.62 and 1.02, so it has no Abbe number.", "Sunlight (AM1.5G) offers 56.2 mA/cm² above the band gap of 0.77 eV, of which a film 500 nm thick on a mirror, with no reflection at its front, absorbs 52.3 by direct transitions. With only the radiative loss of a perfect absorber with that gap, a film's efficiency would be 23.6%. That is as uncertain as the absorption near the edge.", "The shift exceeds the gap that it corrects, so the strength of the absorption near the edge is uncertain. Where that absorption is strong, the index is uncertain too, even at long wavelengths. In a magnet one shift for all transitions is crude, and those within an ion's own shell, which colour many such crystals, are missing.", "The remaining notes are on the crystal's structure and ground state.", "The crystal's relaxation began in space group P-31m with 9 atoms in the primitive cell, and didn't keep that symmetry.", "The crystal has moments on Ag, which has no U, and in our tests on such compounds so narrow a gap in r²SCAN+U was typically a seventh of HSE06's."]}, "run_times": {"this_property": ["HSE06 single point with band energies, 3 runs (18 atoms, 36 k-points, spin-polarised): from 55 s (bands at 10 k-points) to 68 s (bands at 14 k-points) on 16 vCPUs (AMD EPYC), summing to 3.0 min.", "PBEsol+U single point, 2 runs (18 atoms, 12 k-points, spin-polarised): 8 to 12 s each on 4 vCPUs (AMD EPYC).", "PBEsol+U search for the lowest filling of the orbitals (18 atoms, 12 k-points, spin-polarised, light settings): 48 s on 4 vCPUs (AMD EPYC).", "r²SCAN+U single point with independent-particle optics (18 atoms, 384 k-points, 96-point k-mesh for the optics, 167 bands, k·p interpolation between the k-points, spin-polarised): 2.2 min on 16 vCPUs (AMD EPYC).", "r²SCAN+U single point with independent-particle optics (18 atoms, 384 k-points, 1 k-point for the optics, 41 empty bands, spin-polarised): 2.5 min on 16 vCPUs (AMD EPYC).", "Together these used 2.1 vCPU-hours."]}}